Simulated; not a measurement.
{"formula": "Fr2LiCrCl6", "space_group": "P-3m1", "property": "effective masses", "method": {"name": "r²SCAN+U+rVV10 without spin–orbit coupling or phonons, as the bare bands' conductivity masses, averaged over each edge's carriers at 300 K", "program": "The DFT code and BoltzTraP2 26.3.1"}, "notes": ["A carrier's mass is the harmonic mean over directions.", "The distance to the next band is the least at one k-point, among the states within 0.1 eV of the edge.", "The masses are averaged over magnetic domains.", "Spin–orbit coupling on its heavy atoms can change the masses markedly.", "The moments are held in their order, which a real crystal may have lost at 300 K. Another order, even of nearly the same energy, can halve or double a heavy mass.", "Values are capped at 50 mₑ. A heavier mass is only rough, and the interpolation's noise can make it far too light.", "These masses can depend strongly on the U, and with the same U two codes differed by a quarter in one of our tests. Real carriers in such a crystal may hop as small polarons, which are left out.", "The remaining notes are on the crystal's structure and ground state.", "Nearly all the compounds of Fr from which the hull is built are copies of like elements' compounds, so a missing competing phase is likelier than usual.", "In our tests on five chlorides and bromides, the gap in r²SCAN with a U was up to 1.5 eV too narrow.", "r²SCAN+U+rVV10 can choose the wrong magnetic order, or give one to a crystal that really has none."], "caution": "Some of these results are doubtful; see the notes after them.", "values": {"electron_mass_mₑ": 7.4, "electron_masses_by_direction_mₑ": {"in the ab plane": 5.0, "along c": "over 50"}, "electron_density_of_states_mass_mₑ": 11, "effective_density_of_conduction_states_at_300_K_per_cm3": 9.1e+20, "distance_to_the_next_conduction_band_of_its_spin_eV": 0.0, "hole_mass_mₑ": 8.1, "hole_masses_by_direction_mₑ": {"in the ab plane": 8.5, "along c": 7.4}, "hole_density_of_states_mass_mₑ": 8.2, "effective_density_of_valence_states_at_300_K_per_cm3": 5.9e+20, "distance_to_the_next_valence_band_of_its_spin_eV": 0.0}, "structure": {"cell": {"a": 7.225, "c": 6.005}, "sites": [["Fr", "2d", "1/3", "2/3", 0.2391], ["Li", "1a", 0, 0, 0], ["Cr", "1b", 0, 0, 0.5], ["Cl", "6i", 0.1532, 0.8468, 0.7309]], "relaxed_in": "r²SCAN+U+rVV10 (U = 1 eV on Cr)", "starting_structure": "a guess, made by putting other elements into another crystal's structure, with its cell estimated from like compounds, by learned potentials and a fit to DFT's volumes"}, "ground_state": {"method": "r²SCAN+U+rVV10", "program": "dft", "energy_above_hull_meV_per_atom": 0, "magnetic_order": "antiferromagnetic"}, "notes_on_the_results": {"notes": ["Electrons: 4.98 mₑ in the ab plane and 420 along c, with a harmonic mean of 7.42. Their density-of-states mass, with all bands and valleys, is 10.9 mₑ. At the edge's own wavevector, the next band of its spin lies 0.11 eV higher. Among the states within 0.1 eV of the edge, that vertical distance falls to zero.", "The magnetic cell is twice as large as the crystal's primitive cell. That folds the bands, so the next band can be the same one, brought from another wavevector."], "on_the_method": {"known_error": "We have no test on magnets or on bands as narrow as its electrons' and holes', whose masses depend strongly on the functional and the U, and whose real carriers often hop as small polarons."}}, "run_times": {"this_property": ["r²SCAN+U+rVV10 single point with band energies, 6 runs (20 atoms, 108 k-points, spin-polarised): from 57 s (bands at 32 k-points) to 6.3 min (bands at 217 k-points) on 16 vCPUs (Intel Xeon), summing to 16 min.", "BoltzTraP2, band interpolation and Boltzmann transport (20 atoms, 28 bands, 477 irreducible k-points): 7 s on 4 vCPUs (Intel Xeon).", "Together these used 4.4 vCPU-hours."]}}